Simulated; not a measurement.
{"material": "amorphous B₅₉H₄₁ at 1.820 g/cm³", "family": "covalent amorphous films", "design": {"base": "B", "second": "H", "second_percent": 41, "third": null, "third_percent": 0, "fourth": null, "fourth_percent": 0, "packing": 96}, "nominal_atomic_percent": {"B": 59.0, "H": 41.0}, "method": "Learned potentials (NEPs) cooled 6 melts of about 141 atoms (starting temperature 2100 to 2500 K) at 4.6 to 22 K/ps, at the design's density. Of several coolings of each, the amorphous one of lowest energy was annealed by the learned potential PET-MAD. The amorphous ones were 6 from NEP89. r²SCAN+rVV10 then relaxed each glass's atoms at 0 K. Springs hindered gas molecules from forming while it was hot, and where there is Si they also hinder any O from bonding to C or H. The density is an input. So fast a quench leaves far more dangling bonds than a real film has, and the composition may really crystallise or unmix. VASP then calculated the cells in r²SCAN+rVV10 at one k-point, without spin. A cell counts as relaxed if no force is over 0.15 eV/Å. A learned potential proposes how the ions follow a strain or a field, and directions in which it slides are pinned. That can leave one cell's modulus a fifth too high. The moduli are Voigt's averages, an upper bound. Neighbours are counted within 0.4 Å of the sum of their covalent radii but not across four-membered rings, and their means are over the atoms other than hydrogen. The mean bond length averages each kind of bond's median, and leaves out bonds to hydrogen. The formation energy is from the elements' crystals and molecules, whose runs had their own cutoff and k-meshes, with no correction. The electrons' responses are plain r²SCAN's. The spectrum is of independent electrons on a finer mesh, with the empty bands raised by HSE06's shift. The index is at 633 nm, from ε∞ in a finite field, with that spectrum's dispersion. A defect's absorption can pull a cell's index below √ε∞.", "check_against_measurements": {"summary": "Against measurements on deposited films, at their measured densities, this method's mean error, and its root-mean-square error in a change, were: Young's modulus 15% high and 31% (9 cases, and 4 with no value); index 31% high and 76% (10 cases, and 7 with no value); dielectric constant κ 4% low and 23% (13 cases, and 1 with no value). Over amorphous materials of all sorts, they were 1% high and 2% for 50 bond lengths, and 1% high and 13% for 53 coordination numbers. The index did no better than predicting no change. No formation energy or thermal conductivity was compared.", "properties": {"Young's modulus": {"bar": "missed, with an error in a change of 31%, against a bar of 22% and 143% for predicting no change", "least_change_taken_as_resolved": "37%"}, "dielectric constant κ": {"bar": "missed, with an error in a change of 23%, against a bar of 15% and 40% for predicting no change", "least_change_taken_as_resolved": "27%"}, "mean bond length": {"bar": "missed, with an error in a change of 2.7% among films, against a bar of 2% and 22% for predicting no change", "least_change_taken_as_resolved": "4%"}, "mean coordination number": {"bar": "missed, with an error in a change of 13% (15% among films), against a bar of 10% and 69% for predicting no change", "least_change_taken_as_resolved": "17%"}}, "failed": {"refractive index": "an error in a change of 76%, against a bar of 3.5% and 18% for predicting no change"}}, "caution": "Some of these results are doubtful; see the notes after them.", "density_g_per_cm3": {"mean": 1.82, "standard_error": 0.0, "cells": 4}, "youngs_modulus_gpa": {"mean": 163.471, "standard_error": 6.115, "cells": 4}, "refractive_index": {"mean": 2.708, "standard_error": 0.077, "cells": 2}, "static_dielectric_constant": {"mean": 7.898, "standard_error": 0.391, "cells": 2}, "mean_coordination": {"mean": 6.222, "standard_error": 0.035, "cells": 4}, "mean_bond_length_angstrom": {"mean": 1.762, "standard_error": 0.001, "cells": 4}, "formation_energy_ev_per_atom": {"mean": 0.068, "standard_error": 0.005, "cells": 4}, "pressure_gpa": {"mean": 13.195, "standard_error": 0.246, "cells": 4}, "reuss_lower_bound_on_youngs_modulus_gpa": 145.44, "neighbours": {"B": {"B": {"number": 5.459, "median_distance_angstrom": 1.762}, "H": {"number": 0.763, "median_distance_angstrom": 1.175}}, "H": {"B": {"number": 1.1, "median_distance_angstrom": 1.175}}}, "notes_on_the_results": {"remarks": ["At this density 2 of the 6 melts ended with a large hole, or with no network that runs through the cell in all three directions, and are left out.", "Cell 1 gave no response to a field. Its ε∞ was very uneven or far too large, as a level in the gap can make it, and is left out.", "HSE06's highest filled and lowest empty levels at Γ, which may be a defect's, lie 0.21, 1.36, 1.09 eV apart in the cells. It puts the six levels on each side of the gap 0.63 eV further apart, on average, than r²SCAN does.", "The cells' own indices are 2.785, 2.630.", "These cells' mean spectrum absorbs at the index's wavelength (α is about 70,000 cm⁻¹), so that figure is the real part."]}, "run_times": ["melt and quenches on learned NEPs in LAMMPS, and an anneal on PET-MAD-S 1.6, 6 runs (138 to 142 atoms): 9,037 to 9,477 s each on 4 vCPUs (AMD EPYC).", "r²SCAN+rVV10 relaxation in VASP, 4 runs (138 to 142 atoms): 722 to 1,179 s each on 16 vCPUs (AMD EPYC).", "r²SCAN response to a field in VASP, 3 runs (142 atoms): 566 to 914 s each on 16 vCPUs (AMD EPYC, Intel Xeon).", "r²SCAN+rVV10 force constants in VASP, 3 runs (142 atoms): 523 to 759 s each on 16 vCPUs (AMD EPYC).", "r²SCAN+rVV10 elastic constants in VASP, 4 runs (138 to 142 atoms): 849 to 989 s each on 16 vCPUs (AMD EPYC, Intel Xeon).", "HSE06 levels in VASP, 3 runs (142 atoms): 39 to 72 s each on 16 vCPUs (AMD EPYC, Intel Xeon).", "r²SCAN optical spectrum in VASP, 3 runs (142 atoms): 209 to 322 s each on 16 vCPUs (AMD EPYC)."]}